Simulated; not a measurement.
{"formula": "Ba2V4Te3O18", "space_group": "C2/c", "property": "relaxed structure and ground state", "method": {"name": "r²SCAN+rVV10", "program": "dft", "spin_orbit_shift_from": {"band gap": "r²SCAN+rVV10+SOC", "formation energy": "r²SCAN+rVV10+SOC"}, "in_general": "The crystal is relaxed with density functional theory in a plane-wave PAW code, using r²SCAN+rVV10, with spin. That is r²SCAN, a meta-GGA functional, with the nonlocal rVV10 term for dispersion forces. DFT starts from a learned potential's guess (PET-MAD or PET-OMat) where that lies near the starting structure, and from the starting structure too where the guess goes far. A few collinear magnetic orders are tried wherever a moment survives, and the relaxation keeps the starting symmetry unless such an order lowers it. All this is at 0 K, for perfectly ordered crystals, without zero-point energy, spin–orbit coupling or a Hubbard U."}, "values": {"volume_Å3_per_atom": 14.75, "density_g_per_cm3": 4.79, "formation_energy_eV_per_atom": -2.301, "cohesive_energy_eV_per_atom": 5.37, "band_gap_eV": 3.16, "least_direct_gap_eV": 3.2, "formation_energy_with_spin_orbit_eV_per_atom": -2.294, "band_gap_with_spin_orbit_eV": 3.15, "magnetic_order": "none"}, "structure": {"cell": {"a": 19.708, "b": 5.555, "c": 14.735, "beta": 98.94}, "sites": [["Ba", "8f", 0.1647, 0.0673, 0.2929], ["V", "8f", 0.0173, 0.095, 0.1011], ["V", "8f", 0.2251, 0.0146, 0.0857], ["Te", "4e", 0, 0.6189, 0.25], ["Te", "8f", 0.1097, 0.4094, 0.9696], ["O", "8f", 0.0238, 0.19, 0.9819], ["O", "8f", 0.0451, 0.1535, 0.6852], ["O", "8f", 0.0544, 0.2121, 0.3741], ["O", "8f", 0.0802, 0.2778, 0.148], ["O", "8f", 0.0913, 0.3276, 0.8435], ["O", "8f", 0.1655, 0.1237, 0.9868], ["O", "8f", 0.1937, 0.2038, 0.641], ["O", "8f", 0.195, 0.4104, 0.4399], ["O", "8f", 0.238, 0.2387, 0.1597]], "relaxed_in": "r²SCAN+rVV10", "starting_structure": "a measured one from the Crystallography Open Database", "before_relaxation": {"space_group": "C2/c", "cell": {"a": 19.81, "b": 5.619, "c": 14.817, "beta": 98.87}, "sites": [["Ba", "8f", 0.164, 0.0646, 0.2953], ["V", "8f", 0.0176, 0.0934, 0.1012], ["V", "8f", 0.2258, 0.0166, 0.0868], ["Te", "4e", 0, 0.6253, 0.25], ["Te", "8f", 0.1101, 0.3997, 0.9691], ["O", "8f", 0.0253, 0.1855, 0.9816], ["O", "8f", 0.0456, 0.155, 0.6861], ["O", "8f", 0.0528, 0.2106, 0.3734], ["O", "8f", 0.0802, 0.2718, 0.1486], ["O", "8f", 0.0906, 0.3262, 0.8438], ["O", "8f", 0.1667, 0.1241, 0.9864], ["O", "8f", 0.1944, 0.2002, 0.6409], ["O", "8f", 0.1944, 0.4144, 0.4371], ["O", "8f", 0.237, 0.2387, 0.1606]]}}, "measured": ["Measured at an unlisted temperature: a = 19.810 Å, b = 5.619 Å, c = 14.817 Å and β = 98.87° (Liang et al., Journal of Solid State Chemistry, 2017; COD 1560485). The relaxed volume is 2.2% smaller. In the measured cell, the relaxed fractional coordinates put every atom within 0.06 Å of its measured place."], "notes_on_the_results": {"notes": ["Relaxed Ba₂V₄Te₃O₁₈: space group C2/c, 54 atoms in the primitive cell, 14.75 Å³ per atom, 4.79 g/cm³", "Neighbours: Ba has 10 O at 2.66 to 3.08 Å. V1 has 5 O at 1.65 to 2.09 Å [VO₅ square pyramid]. V2 has 4 O at 1.64 to 1.83 Å [VO₄ tetrahedron, uneven bonds, angles 105 to 115°]. Te1 and Te2 have 4 O at 1.89 to 2.12 Å. O1 has 2 V at 1.86 and 2.09 Å and 1 Te at 2.12 Å. O2, O6 and O8 have 1 V at 1.77 to 1.88 Å, 1 Te at 1.89 to 2.06 Å (V–O–Te 131 to 136°) and 1 Ba at 2.88 to 3.05 Å. O3 and O4 have 1 V at 1.65 to 1.67 Å and 1 Ba at 2.76 Å. O5 has 2 Te at 1.89 and 2.11 Å (128° apart) and 1 Ba at 2.79 Å. O7 and O9 have 1 V at 1.64 to 1.65 Å and 2 Ba at 2.66 to 3.08 Å. The shortest V–V distance is 3.14 Å and Ba–V 3.46 Å.", "DFT ends in this structure both from the starting structure and from a learned potential's guess.", "Formation energy: −2.301 eV per atom, from bcc Ba (space group Im-3m), bcc V (space group Im-3m), trigonal Te (space group P3_121) and O₂ molecules.", "Magnetism: no moments survive from a start with parallel spins.", "Band gap (r²SCAN+rVV10): 3.16 eV, indirect, from the zone-boundary point k = (0.5, 0.5, 0) to a point near k = (0, 0.13, 0). The least direct gap is 3.20 eV, at the zone-boundary point k = (0.5, 0.5, 0). Here k is in the reciprocal axes of the conventional cell.", "Band gap in r²SCAN+rVV10, with spin–orbit coupling: 3.15 eV, against 3.16 eV without it. With it the least direct gap is 3.19 eV.", "In r²SCAN+rVV10 the coupling raises the formation energy by 0.007 eV per atom, to −2.294."]}, "run_times": {"this_calculation": ["The learned potential PET-OMat, first guess at the structure, which DFT may not use (54 atoms): 11 s on 4 vCPUs (Intel Xeon).", "r²SCAN+rVV10 single point, 4 runs (54 atoms): from 11 s (10 k-points) to 45 s (60 k-points) on 16 vCPUs, summing to 2.4 min.", "r²SCAN+rVV10 relaxation, 2 runs (54 atoms): 21 s (10 k-points, 8 steps) and 39 s (15 k-points, 12 steps) on 16 vCPUs.", "r²SCAN+rVV10 single point with band energies, 2 runs (54 atoms, 15 k-points): 27 s (bands at 40 k-points) and 29 s (bands at 38 k-points) on 16 vCPUs (AMD EPYC).", "r²SCAN+rVV10+SOC single point with band energies (54 atoms, 10 k-points, bands at 11 k-points): 49 s on 16 vCPUs (AMD EPYC).", "Together these used 83 vCPU-minutes."]}}